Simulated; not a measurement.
{"formula": "SrCoAsO6", "space_group": "P312", "property": "infrared spectrum", "method": {"name": "r²SCAN+U (U = 2.3 eV on Co), from the harmonic vibrations at Γ and the Born charges, with those charges from Berry phases, and with the electronic permittivity in HSE06", "program": "dft", "known_error": "In our tests of r²SCAN on 200 measured infrared and Raman lines of 41 crystals, half of the frequencies were within 1.6% and nine in ten within 7%, soft ones worst, but no intensity was compared with a measurement; none of those tests was on a magnet."}, "notes": ["In our tests HSE06's electronic permittivity was 5% below the measured one in MnO, and 7 to 25% below PBEsol+U's in four oxides.", "By symmetry, the optical modes are 3A1, seen in Raman spectra alone; 5A2, seen in infrared spectra alone; and 8E, seen in both Raman and infrared spectra.", "Only a few kinds of bond are examined in naming a mode's motion, so it may also stretch others.", "The magnetic order has less symmetry than the atoms, and the modes are averaged over its domains, so any splitting that it causes is left out.", "The lines are at their harmonic, transverse frequencies. Stability away from Γ wasn't calculated. Intensities are areas, averaged over directions and for a mole of the formula as it's written. A relative one has the largest as 100, and is null where symmetry forbids the line. Brackets give the direction of the field that is absorbed. Only the main shares of the kinetic energy are given.", "The remaining notes are on the crystal's structure and ground state.", "In our tests on oxides, the gap in r²SCAN with a U missed measured ones by 0.5 eV on average, and was about as often too wide as too narrow.", "r²SCAN+U can choose the wrong magnetic order, or give one to a crystal that really has none."], "caution": "Some of these results are doubtful; see the notes after them.", "structure": {"cell": {"a": 4.875, "c": 5.413}, "sites": [["Sr", "1a", 0, 0, 0], ["Co", "1d", "1/3", "2/3", 0.5], ["As", "1f", "2/3", "1/3", 0.5], ["O", "6l", 0.3896, 0.0032, 0.3073]], "relaxed_in": "r²SCAN+U (U = 2.3 eV on Co)", "starting_structure": "a calculated one from the Alexandria database"}, "values": {"infrared_active_lines": 13, "strongest_line_cm-1": 423, "its_intensity_km_per_mol": 2101, "total_intensity_km_per_mol": 7080, "highest_polar_longitudinal_frequency_cm-1": 723, "lines": [{"frequency_cm-1": 124, "symmetry": "E (⊥ c)", "relative_intensity": 10, "raman_active": true, "kinetic_energy": "Sr 72%"}, {"frequency_cm-1": 153, "symmetry": "A2 (∥ c)", "relative_intensity": 8, "raman_active": false, "kinetic_energy": "Sr 61%, O 30%"}, {"frequency_cm-1": 224, "symmetry": "A2 (∥ c)", "relative_intensity": 0, "raman_active": false, "kinetic_energy": "As 57%, Co 24%"}, {"frequency_cm-1": 235, "symmetry": "E (⊥ c)", "relative_intensity": 0, "raman_active": true, "kinetic_energy": "O 96%"}, {"frequency_cm-1": 297, "symmetry": "A2 (∥ c)", "relative_intensity": 3, "raman_active": false, "kinetic_energy": "O 70%, Co 21%"}, {"frequency_cm-1": 322, "symmetry": "A1", "relative_intensity": null, "raman_active": true, "kinetic_energy": "O 100%"}, {"frequency_cm-1": 335, "symmetry": "E (⊥ c)", "relative_intensity": 20, "raman_active": true, "kinetic_energy": "O 58%, As 37%"}, {"frequency_cm-1": 377, "symmetry": "E (⊥ c)", "relative_intensity": 71, "raman_active": true, "kinetic_energy": "O 51%, Co 47%"}, {"frequency_cm-1": 423, "symmetry": "E (⊥ c)", "relative_intensity": 100, "raman_active": true, "kinetic_energy": "O 75%, As 21%"}, {"frequency_cm-1": 522, "symmetry": "E (⊥ c)", "relative_intensity": 85, "raman_active": true, "kinetic_energy": "O 89%", "motion": "stretches Co–O"}, {"frequency_cm-1": 544, "symmetry": "E (⊥ c)", "relative_intensity": 16, "raman_active": true, "kinetic_energy": "O 93%", "motion": "stretches As–O"}, {"frequency_cm-1": 610, "symmetry": "A2 (∥ c)", "relative_intensity": 3, "raman_active": false, "kinetic_energy": "O 90%", "motion": "stretches As–O"}, {"frequency_cm-1": 643, "symmetry": "A1", "relative_intensity": null, "raman_active": true, "kinetic_energy": "O 100%", "motion": "stretches Co–O"}, {"frequency_cm-1": 674, "symmetry": "A2 (∥ c)", "relative_intensity": 22, "raman_active": false, "kinetic_energy": "O 64%, Co 30%", "motion": "stretches Co–O"}, {"frequency_cm-1": 712, "symmetry": "E (⊥ c)", "relative_intensity": 0, "raman_active": true, "kinetic_energy": "O 95%", "motion": "stretches As–O"}, {"frequency_cm-1": 718, "symmetry": "A1", "relative_intensity": null, "raman_active": true, "kinetic_energy": "O 100%", "motion": "stretches As–O"}]}, "ground_state": {"method": "r²SCAN+U", "program": "dft", "energy_above_hull_meV_per_atom": 136, "magnetic_order": "antiferromagnetic"}, "notes_on_the_results": {"notes": ["The second strongest line, at 522 cm⁻¹, is 85% as strong as the strongest, so a small error could make them change places.", "The Born charges, as means over directions and each element's atoms, are 2.93 for Sr, 3.61 for Co, 4.47 for As and −1.84 for O. A line's dipole needn't follow from the mean Born charges, since their principal values run from 2.50 to 3.78 for Sr, from 1.78 to 4.52 for Co, from 0.95 to 6.23 for As and from −3.32 to −0.78 for O."]}, "run_times": {"this_property": ["r²SCAN+U finite-difference Γ-point phonons with their ground state (18 atoms, 108 k-points, spin-polarised): 12 min on 16 vCPUs (Intel Xeon).", "r²SCAN+U single point with Berry-phase polarisation, 28 runs (18 atoms, 280 k-points, spin-polarised): 28 s to 2.5 min each on 16 vCPUs (Intel Xeon), summing to 45 min.", "HSE06 single point (18 atoms, 36 k-points, spin-polarised): 13 min on 16 vCPUs (Intel Xeon).", "HSE06 DFPT permittivity and Born charges with their ground state (18 atoms, 36 k-points, further k-points of its own for the field's response, spin-polarised): 7.9 min on 32 vCPUs (Intel Xeon).", "Together these used 23 vCPU-hours."]}}